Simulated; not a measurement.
{"formula": "KPtNpS3", "space_group": "Cmcm", "property": "magnetic ground state among collinear orders", "method": {"name": "r²SCAN", "program": "dft", "known_error": "On compounds of Ce, Yb and the actinides in our tests, it told rightly whether a magnet has a net moment or is an antiferromagnet in 29 of 41, and gave moments to 30 of 43 that have no magnetic order."}, "notes": ["The moments are spins alone, and a site's is that within a sphere whose radius is about 0.4 of its atom's shortest bond.", "A label such as S1 counts that element's sites, in the structure's order.", "The values with spin–orbit coupling rest on a further run, with no atom moved and the spins started along c. All the others leave it out. A small change in an actinide's spin doesn't show that the coupling matters little.", "A partly filled 5f shell has several states in r²SCAN, and a calculation can end in one that is up to 0.1 eV per atom above the lowest, with another gap and another ranking of the magnetic orders.", "The moments on neptunium are the spins alone, without the orbital moment, which opposes the spin and is usually as large or larger. The real moments on neptunium, and their order, may be quite different, or they may vanish.", "r²SCAN puts the filled 5f levels of neptunium too high and the empty ones too low, which can close a gap.", "r²SCAN can give a metal moments that are too large, or that the real one lacks, and can choose the wrong order."], "caution": "Some of these results are doubtful; see the notes after them.", "structure": {"cell": {"a": 3.83, "b": 14.435, "c": 10.339}, "sites": [["K", "4c", 0, 0.2527, 0.25], ["Pt", "4c", 0, 0.5302, 0.25], ["Np", "4a", 0, 0, 0], ["S", "4c", 0, 0.9342, 0.25], ["S", "8f", 0, 0.3718, 0.5575]], "relaxed_in": "r²SCAN", "starting_structure": "a calculated one from the Alexandria database"}, "values": {"magnetic_order": "antiferromagnetic", "kind_of_order_is_decided_in_this_method": false, "net_moment_μB_per_formula_unit": 0.0, "site_moments_μB": {"Pt": [0.16, -0.16], "Np": [2.97, -2.97], "S1": [0.07, -0.07], "S2": [0.08, -0.08]}, "with_spin_orbit": {"sizes_of_spin_moments_μB": {"Pt": 0.13, "Np": 2.79}}, "without_it_on_the_same_k_points": {"sizes_of_spin_moments_μB": {"Pt": 0.17, "Np": 2.97}}, "list_of_orders": [{"order": "the ground state's order (spins opposed in none of the Np–Np pairs at 3.83 Å, none at 5.17 Å and all at 7.47 Å)", "energy_meV_per_magnetic_atom": -0.4}, {"order": "parallel spins", "energy_meV_per_magnetic_atom": 0}, {"order": "spins opposed in none of the Np–Np pairs at 3.83 Å, half at 5.17 Å and all at 7.47 Å", "energy_meV_per_magnetic_atom": 5.9}, {"order": "spins opposed in none of the Np–Np pairs at 3.83 Å, all at 5.17 Å and none at 7.47 Å", "energy_meV_per_magnetic_atom": 8.1}, {"order": "spins opposed in all of the Np–Np pairs at 3.83 Å, all at 5.17 Å and half at 7.47 Å", "energy_meV_per_magnetic_atom": 19.4}]}, "ground_state": {"method": "r²SCAN", "program": "dft", "energy_above_hull_meV_per_atom": 120}, "notes_on_the_results": {"notes": ["By their coarse meshes of k-points, the list's energies can be several meV off.", "The magnetic order is undecided, since the lowest states are too close to rank with confidence. One of them has a net moment of 2.8 μB per formula unit, and the values are for another. Spins are parallel out to 6.43 Å, and opposed in all of the Np–Np pairs at 7.47 Å and in none at 7.66 Å. The spins form alternating (010) layers, 7.2 Å apart.", "This is the lowest state found from 11 collinear starts. The list's distances and energies, per Np, are from rougher runs with fewer k-points, on the structure relaxed from parallel spins. With the full k-points, and relaxed only where that promised a gain, this state lies 0.4 meV per Np below parallel spins. Relaxing this order promised next to no gain, so its structure is the one to which the parallel start relaxed. The list leaves out further states, from +8.2 up.", "Spin–orbit coupling takes the ground state's density of states at the Fermi level from 0.31 to 0.46 per eV per atom."]}}